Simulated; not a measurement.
{"formula": "CaLa2YRu", "space_group": "P4/mmm", "property": "Mössbauer parameters", "of": {"nucleus": "99Ru"}, "method": {"name": "r²SCAN", "program": "dft", "known_error": "In our tests its isomer shifts missed 11 measured ones by 0.06 mm/s on average, of a range of 1.9."}, "notes": ["The parameters are for atoms at rest. Velocities are for the γ ray of 89.4 keV. The coupling is eQVzz, for the excited level's tabulated quadrupole moment Q of +231 mb (Stone, IAEA, INDC(NDS)-0833, 2021).", "The isomer shift is against Ru metal, from the density at the nucleus by a straight line that is fitted to the measured shifts of 11 sites. Four of those are complex ions, which we calculated in salts of our own choice. We haven't compared this nucleus's calculated couplings with measured ones."], "values": {"sites": {"Ru": {"isomer_shift_mm_per_s": 0.34, "quadrupole_coupling_mm_per_s": -0.18, "Vzz_1e21_V_per_m2": -2.34, "asymmetry": 0, "Vzz_axis": "along c (towards a neighbouring Y)"}}}, "structure": {"cell": {"a": 5.579, "c": 5.608}, "sites": [["Ca", "1a", 0, 0, 0], ["La", "2e", 0, 0.5, 0.5], ["Y", "1c", 0.5, 0.5, 0], ["Ru", "1d", 0.5, 0.5, 0.5]], "relaxed_in": "r²SCAN", "starting_structure": "a calculated one from the Alexandria database"}, "ground_state": {"method": "r²SCAN", "program": "dft", "energy_above_hull_meV_per_atom": 62, "magnetic_order": "none"}, "notes_on_the_results": {"notes": ["By Löwdin's projections, Ru's d orbitals hold 7.59 electrons, and dxy + dx²−y² − (dxz + dyz)/2 − dz² is −0.04, with z along the axis of Vzz. These counts move charge from anions to cations, so they compare only between sites with like neighbours, and to about 0.03 electron. A positive imbalance makes Vzz more positive, but uneven p orbitals, which aren't counted, often outweigh it."]}, "run_times": {"this_property": ["r²SCAN single point with electric field gradients, 2 runs (5 atoms): 20 s (1,024 k-points) and 32 s (2,304 k-points) on 4 vCPUs (AMD EPYC).", "r²SCAN single point (5 atoms, 490 k-points): 16 s on 4 vCPUs (AMD EPYC).", "Together these used 4.5 vCPU-minutes."]}}